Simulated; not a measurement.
{"material": "amorphous SiO₂/largely crystalline HfO₂ with an oxide layer of 75% Ca and 25% W", "family": "dipole layers between amorphous silica and largely crystalline hafnia", "design": {"dopant": "W", "codopant": "Ca", "share": 75}, "added_cations_1e14_per_cm2": {"Ca": 5.44, "W": 1.81}, "method": "Learned potentials made this structure. NEP89 quenched the two films, and PET-MAD relaxed them, and then, with every mass set to 25 u, melted the middle of the stack at 5000 K, held it at 3200 K for 4.5 ps, cooled it to 1400 K in 9 ps and then to 100 K, and relaxed it. r²SCAN at 500 eV (PAW, Γ point, dipole correction) then relaxed it for up to 12 steps, towards 0.12 eV/Å. Atoms tagged 0 stayed where the potentials put them, and those tagged 2 moved as one body. The undoped stacks' and crystalline oxides' values were calculated beforehand in the DFT code, with the same PAW files. A threshold shift is the vacuum step of a blank, which is the same stack with a layer of HfO₂, less this stack's.", "check_against_measurements": "This method missed its check: for six elements, differences between mean shifts were 0.32 V off, where 0.25 was allowed and predicting no change gives 0.44. That supports a large change's direction, and not its size. The other quantities are unchecked. No measured shift was compared for Ca. No measured shift was compared for W.", "limits": "There is no silicon channel, gate metal or fixed charge, and the layer was put at the interface by hand. The potentials have no explicit long-range electrostatics. PET-MAD's energies favour large dipoles more than r²SCAN's do, so it probably exaggerates differences between layers. The slab's free faces can set its gap. The melt's height is fixed by an assumed volume for each oxide, which the added thickness mostly repeats.", "note": "This is one small glass. Its step scatters from glass to glass by 0.6 to 1.2 V, depending on the layer, so only the mean of many is a prediction. A state's shares are as the DFT code divides it among the atoms, and another division would give other shares.", "zero_of_the_shifts": "The blank only adds HfO₂ to HfO₂, which should shift nothing, yet its vacuum step lies 0.26 ± 0.05 V from that of the stack with no layer, for an unknown cause. So the zero of these shifts is unsure by about that much, and those from the blank were mostly more negative than the measured ones.", "threshold_shift_of_all_cells_V": {"mean": -0.67, "standard_error": 0.084, "cells": 128, "mean_from_the_stack_with_no_layer": -0.406}, "r2SCAN": {"vacuum_step_hafnia_less_silica_eV": -1.214, "slab_gap_eV": 3.561, "highest_filled_state_shares": {"O": 0.95, "Si": 0.02, "Hf": 0.02, "Ca": 0.01, "W": 0.0}, "lowest_empty_state_shares": {"O": 0.38, "Si": 0.01, "Hf": 0.04, "Ca": 0.02, "W": 0.56}, "threshold_shift_V": -0.446, "largest_force_left_eV_per_angstrom": 0.09, "dopants": {"Ca": {"effective_coordination_number": 5.42, "oxygen_bond_angstrom": 2.408, "share_of_its_oxygens_on_Si": 0.48, "share_of_its_oxygens_on_Hf": 0.52}, "W": {"effective_coordination_number": 4.95, "oxygen_bond_angstrom": 1.878, "share_of_its_oxygens_on_Si": 0.18, "share_of_its_oxygens_on_Hf": 0.55}}, "Si_O_Si_bridges": 42, "oxygens_on_one_Si": 12, "O_O_bonds": 0}, "structure_from_the_learned_potentials": {"cell_angstrom": [10.5, 10.5, 29.0], "elements": "O O O O O O Si O O O O Si O Si O O O O O O Si Si O O O Si O O Si Si O O Si O O O Si Si O O O Si O Si O Si O O O O O Si Si Si O O Si Si O Si O Si O Si O O O Si O O O Si O Hf Hf O O Hf O Hf Hf O O Hf O O Hf O O O O O Hf Hf Hf O O O O O O Hf O Hf O O O Hf O Hf O Hf Hf Hf O O Hf O O O O O O Hf O O O O O O O O Hf O O O Hf Hf O O Hf Hf O O O Ca W Ca Ca O O O Ca O O O Ca O Ca O O O O W", "tags": "01110010100100101010101110010100001011001011010001100111001001001101110112221122112222222111111122212222122211122111112121111222112112212122211111111111111111111111", "positions_angstrom": [[5.513, 0.102, 5.469], [9.74, 0.526, 9.689], [1.539, 4.339, 11.028], [6.944, 7.574, 10.456], [1.048, 9.253, 6.232], [4.401, 6.578, 8.357], [4.331, 3.552, 9.63], [0.268, 1.223, 5.427], [5.932, 0.714, 12.392], [9.171, 1.807, 7.414], [7.974, 6.078, 5.299], [4.645, 1.629, 12.187], [6.774, 4.021, 6.278], [9.333, 6.546, 8.041], [8.554, 0.843, 11.935], [2.059, 8.61, 8.546], [9.185, 8.863, 11.244], [5.366, 3.629, 8.359], [9.317, 6.687, 9.656], [2.837, 3.448, 8.919], [5.848, 8.55, 9.88], [8.251, 4.642, 6.078], [4.185, 4.819, 10.673], [8.467, 6.589, 12.279], [4.57, 2.524, 13.553], [6.03, 10.327, 8.483], [4.247, 4.987, 6.315], [6.292, 10.163, 10.067], [10.263, 1.562, 8.566], [3.28, 7.573, 9.301], [8.074, 7.434, 7.486], [4.642, 2.486, 6.06], [9.298, 1.867, 5.794], [9.106, 3.44, 5.356], [10.137, 4.759, 13.971], [2.879, 0.58, 5.968], [7.411, 0.968, 13.097], [2.773, 5.407, 11.277], [4.71, 0.629, 7.942], [7.489, 8.835, 5.373], [3.28, 0.662, 12.374], [4.408, 0.924, 6.352], [2.406, 6.672, 10.33], [1.714, 1.184, 12.101], [7.22, 0.104, 7.429], [4.795, 3.517, 14.885], [5.75, 8.758, 8.246], [9.016, 5.047, 7.467], [2.831, 7.26, 6.412], [1.81, 1.777, 10.613], [1.061, 9.967, 14.903], [1.318, 0.357, 6.348], [1.547, 7.996, 7.138], [1.562, 3.187, 9.89], [5.52, 4.91, 14.542], [0.577, 0.023, 11.987], [7.268, 7.373, 6.053], [4.265, 6.544, 6.735], [7.601, 10.278, 14.173], [5.257, 3.793, 6.747], [1.049, 0.831, 7.885], [1.556, 8.393, 15.005], [5.643, 7.14, 6.093], [7.098, 10.354, 5.817], [4.65, 2.35, 10.718], [4.306, 8.331, 10.323], [0.276, 7.023, 7.421], [9.635, 10.435, 11.183], [5.468, 2.779, 16.213], [0.164, 3.035, 9.126], [8.124, 0.929, 5.156], [8.514, 7.366, 10.911], [9.257, 2.028, 19.977], [0.474, 1.887, 23.414], [0.475, 7.142, 23.412], [5.727, 3.04, 23.835], [9.95, 1.771, 15.246], [5.847, 3.578, 18.214], [9.228, 8.292, 23.837], [9.225, 9.727, 22.308], [0.482, 0.824, 19.653], [9.147, 9.984, 19.979], [2.219, 8.29, 23.838], [7.474, 7.143, 23.417], [7.474, 0.638, 21.827], [3.974, 0.638, 21.825], [2.225, 4.476, 22.315], [5.725, 8.291, 23.844], [9.225, 5.849, 23.786], [5.709, 4.711, 20.123], [5.497, 2.01, 19.447], [9.361, 9.924, 16.469], [5.731, 8.684, 18.691], [2.452, 8.738, 18.339], [7.487, 0.908, 19.641], [0.639, 9.822, 18.212], [7.478, 3.364, 22.021], [3.974, 5.889, 21.83], [0.478, 5.881, 21.833], [1.354, 5.309, 15.7], [0.476, 3.355, 22.023], [3.974, 7.14, 23.417], [5.722, 0.6, 23.782], [2.223, 9.725, 22.307], [3.213, 3.837, 15.23], [0.474, 8.605, 22.014], [2.227, 5.848, 23.787], [5.726, 4.48, 22.311], [0.483, 4.487, 18.419], [3.86, 0.841, 19.762], [8.404, 6.471, 15.06], [5.724, 9.728, 22.313], [9.228, 4.478, 22.314], [7.521, 6.191, 19.725], [5.745, 7.254, 20.099], [9.147, 4.75, 20.204], [1.501, 4.205, 13.939], [5.75, 10.04, 20.226], [2.222, 3.037, 23.843], [7.367, 7.589, 18.147], [3.975, 3.363, 22.026], [2.316, 4.832, 20.266], [2.236, 1.898, 19.338], [3.986, 5.939, 19.645], [2.058, 7.202, 19.506], [9.223, 0.597, 23.781], [3.975, 8.611, 22.028], [0.474, 0.631, 21.829], [7.464, 4.796, 18.255], [1.471, 2.287, 13.243], [7.473, 5.89, 21.833], [10.426, 1.803, 17.815], [9.075, 8.75, 18.218], [9.225, 3.039, 23.84], [5.723, 5.849, 23.785], [7.576, 2.257, 18.027], [7.475, 1.894, 23.41], [0.521, 5.914, 19.759], [7.474, 8.612, 22.026], [2.223, 0.595, 23.779], [3.974, 1.89, 23.411], [9.195, 3.532, 18.493], [2.26, 9.952, 20.196], [2.06, 1.247, 16.37], [4.186, 7.464, 18.117], [2.206, 3.43, 17.439], [0.283, 0.676, 16.282], [3.725, 6.308, 15.165], [7.611, 1.292, 15.916], [2.712, 5.513, 12.892], [2.009, 8.099, 16.544], [4.119, 4.628, 18.061], [8.828, 8.346, 13.866], [7.448, 2.407, 13.818], [9.316, 4.332, 16.49], [0.313, 7.478, 14.558], [3.263, 0.212, 14.743], [4.067, 10.052, 18.191], [7.798, 4.739, 13.627], [10.013, 7.042, 17.171], [7.296, 10.074, 18.124], [9.379, 7.252, 19.698], [3.004, 8.377, 14.282], [9.957, 5.854, 15.773]]}, "structure_after_r2SCAN": {"cell_angstrom": [10.5, 10.5, 29.0], "elements": "O O O O O O Si O O O O Si O Si O O O O O O Si Si O O O Si O O Si Si O O Si O O O Si Si O O O Si O Si O Si O O O O O Si Si Si O O Si Si O Si O Si O Si O O O Si O O O Si O Hf Hf O O Hf O Hf Hf O O Hf O O Hf O O O O O Hf Hf Hf O O O O O O Hf O Hf O O O Hf O Hf O Hf Hf Hf O O Hf O O O O O O Hf O O O O O O O O Hf O O O Hf Hf O O Hf Hf O O O Ca W Ca Ca O O O Ca O O O Ca O Ca O O O O W", "tags": "01110010100100101010101110010100001011001011010001100111001001001101110112221122112222222111111122212222122211122111112121111222112112212122211111111111111111111111", "positions_angstrom": [[5.513, 0.102, 5.469], [9.731, 0.517, 9.669], [1.56, 4.333, 11.015], [6.952, 7.574, 10.455], [1.048, 9.253, 6.232], [4.401, 6.578, 8.357], [4.335, 3.521, 9.61], [0.268, 1.223, 5.427], [5.887, 0.597, 12.421], [9.171, 1.807, 7.414], [7.974, 6.078, 5.299], [4.668, 1.584, 12.107], [6.774, 4.021, 6.278], [9.333, 6.546, 8.041], [8.508, 0.808, 11.87], [2.059, 8.61, 8.546], [9.211, 8.844, 11.222], [5.366, 3.629, 8.359], [9.312, 6.673, 9.652], [2.837, 3.448, 8.919], [5.854, 8.549, 9.882], [8.251, 4.642, 6.078], [4.215, 4.787, 10.639], [8.496, 6.574, 12.283], [4.664, 2.608, 13.356], [6.03, 10.327, 8.483], [4.247, 4.987, 6.315], [6.294, 10.164, 10.065], [10.263, 1.562, 8.566], [3.288, 7.577, 9.288], [8.074, 7.434, 7.486], [4.642, 2.486, 6.06], [9.298, 1.867, 5.794], [9.106, 3.44, 5.356], [10.314, 4.706, 13.892], [2.879, 0.58, 5.968], [7.396, 0.866, 13.059], [2.808, 5.399, 11.224], [4.71, 0.629, 7.942], [7.489, 8.835, 5.373], [3.298, 0.629, 12.323], [4.408, 0.924, 6.352], [2.409, 6.647, 10.276], [1.732, 1.164, 12.079], [7.22, 0.104, 7.429], [4.954, 3.411, 14.788], [5.75, 8.758, 8.246], [9.016, 5.047, 7.467], [2.831, 7.26, 6.412], [1.814, 1.759, 10.589], [1.315, 9.742, 14.692], [1.318, 0.357, 6.348], [1.547, 7.996, 7.138], [1.565, 3.176, 9.885], [5.731, 4.8, 14.609], [0.56, 0.036, 11.977], [7.268, 7.373, 6.053], [4.265, 6.544, 6.735], [7.623, 10.142, 14.091], [5.257, 3.793, 6.747], [1.049, 0.831, 7.885], [1.785, 8.16, 14.843], [5.643, 7.14, 6.093], [7.098, 10.354, 5.817], [4.694, 2.278, 10.63], [4.31, 8.324, 10.32], [0.276, 7.023, 7.421], [9.632, 10.419, 11.161], [5.568, 2.563, 16.081], [0.16, 3.034, 9.128], [8.124, 0.929, 5.156], [8.521, 7.355, 10.914], [9.475, 1.87, 19.778], [0.692, 1.734, 23.181], [0.692, 6.989, 23.179], [5.945, 2.888, 23.603], [10.114, 1.463, 15.044], [6.045, 3.428, 18.014], [9.446, 8.139, 23.604], [9.443, 9.574, 22.075], [0.689, 0.682, 19.438], [9.382, 9.831, 19.755], [2.437, 8.137, 23.605], [7.692, 6.991, 23.184], [7.692, 0.485, 21.595], [4.191, 0.485, 21.593], [2.442, 4.324, 22.082], [5.943, 8.139, 23.612], [9.443, 5.697, 23.553], [5.9, 4.548, 19.894], [5.698, 1.857, 19.243], [9.622, 9.59, 16.209], [5.961, 8.525, 18.45], [2.668, 8.599, 18.152], [7.704, 0.741, 19.428], [0.864, 9.683, 17.986], [7.696, 3.211, 21.788], [4.192, 5.736, 21.597], [0.695, 5.728, 21.6], [1.55, 5.192, 15.66], [0.694, 3.202, 21.79], [4.192, 6.987, 23.184], [5.939, 0.447, 23.549], [2.441, 9.572, 22.074], [3.379, 3.742, 15.139], [0.692, 8.452, 21.781], [2.445, 5.695, 23.554], [5.944, 4.328, 22.078], [0.7, 4.26, 18.229], [4.091, 0.675, 19.537], [8.603, 6.405, 15.068], [5.942, 9.576, 22.08], [9.446, 4.326, 22.082], [7.732, 6.032, 19.506], [5.932, 7.103, 19.85], [9.363, 4.603, 19.967], [1.715, 4.188, 13.852], [5.973, 9.877, 19.988], [2.44, 2.884, 23.611], [7.602, 7.424, 17.939], [4.193, 3.21, 21.793], [2.532, 4.673, 20.02], [2.461, 1.722, 19.115], [4.182, 5.786, 19.423], [2.304, 7.037, 19.288], [9.441, 0.444, 23.548], [4.193, 8.459, 21.795], [0.692, 0.478, 21.596], [7.66, 4.637, 18.044], [1.541, 2.292, 13.191], [7.691, 5.738, 21.6], [10.599, 1.588, 17.59], [9.317, 8.548, 18.035], [9.443, 2.887, 23.608], [5.94, 5.697, 23.552], [7.765, 2.11, 17.855], [7.693, 1.741, 23.177], [0.723, 5.76, 19.492], [7.691, 8.459, 21.793], [2.441, 0.442, 23.546], [4.191, 1.737, 23.178], [9.401, 3.364, 18.287], [2.484, 9.787, 19.966], [2.269, 1.027, 16.148], [4.414, 7.305, 17.814], [2.418, 3.21, 17.257], [0.513, 0.42, 16.081], [3.914, 6.138, 15.616], [7.82, 1.102, 15.822], [2.815, 5.52, 12.821], [2.164, 7.901, 16.409], [4.33, 4.538, 17.792], [9.019, 8.298, 13.886], [7.472, 2.288, 13.805], [9.482, 4.115, 16.295], [0.507, 7.284, 14.435], [3.554, -0.112, 14.584], [4.297, 9.889, 17.956], [7.898, 4.682, 13.618], [10.306, 6.774, 17.172], [7.534, 9.922, 17.891], [9.566, 7.112, 19.566], [3.27, 8.129, 14.218], [10.15, 5.673, 15.662]]}, "run_times": ["melt and quench of 2 cells with the learned potential PET-MAD, 64 runs (164 atoms): 2,000 to 4,723 s each on 4 vCPUs (AMD EPYC, Intel Xeon).", "r²SCAN relaxation, 128 runs (164 atoms): 108 to 701 s each on 16 vCPUs (AMD EPYC, Intel Xeon).", "HSE06 single point, 4 runs (164 atoms): 412 to 460 s each on 16 vCPUs (AMD EPYC)."]}